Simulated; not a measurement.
{"material": "amorphous SiO₂/largely crystalline HfO₂ with an oxide layer of 50% Nb and 50% Sn", "family": "dipole layers between amorphous silica and largely crystalline hafnia", "design": {"dopant": "Sn", "codopant": "Nb", "share": 50}, "added_cations_1e14_per_cm2": {"Nb": 3.63, "Sn": 3.63}, "method": "Learned potentials made this structure. NEP89 quenched the two films, and PET-MAD relaxed them, and then, with every mass set to 25 u, melted the middle of the stack at 5000 K, held it at 3200 K for 4.5 ps, cooled it to 1400 K in 9 ps and then to 100 K, and relaxed it. r²SCAN at 500 eV (PAW, Γ point, dipole correction) then relaxed it for up to 12 steps, towards 0.12 eV/Å. Atoms tagged 0 stayed where the potentials put them, and those tagged 2 moved as one body. The undoped stacks' and crystalline oxides' values were calculated beforehand in the DFT code, with the same PAW files. A threshold shift is the vacuum step of a blank, which is the same stack with a layer of HfO₂, less this stack's.", "check_against_measurements": "This method missed its check: for six elements, differences between mean shifts were 0.32 V off, where 0.25 was allowed and predicting no change gives 0.44. That supports a large change's direction, and not its size. The other quantities are unchecked. No measured shift was compared for Nb. No measured shift was compared for Sn.", "limits": "There is no silicon channel, gate metal or fixed charge, and the layer was put at the interface by hand. The potentials have no explicit long-range electrostatics. PET-MAD's energies favour large dipoles more than r²SCAN's do, so it probably exaggerates differences between layers. The slab's free faces can set its gap. The melt's height is fixed by an assumed volume for each oxide, which the added thickness mostly repeats.", "note": "This is one small glass. Its step scatters from glass to glass by 0.6 to 1.2 V, depending on the layer, so only the mean of many is a prediction. A state's shares are as the DFT code divides it among the atoms, and another division would give other shares.", "zero_of_the_shifts": "The blank only adds HfO₂ to HfO₂, which should shift nothing, yet its vacuum step lies 0.26 ± 0.05 V from that of the stack with no layer, for an unknown cause. So the zero of these shifts is unsure by about that much, and those from the blank were mostly more negative than the measured ones. This layer's mean shift is negative from the blank and positive from the stack with no layer, so the calculation doesn't show which way it moves a threshold.", "threshold_shift_of_all_cells_V": {"mean": -0.095, "standard_error": 0.073, "cells": 119, "mean_from_the_stack_with_no_layer": 0.182}, "r2SCAN": {"vacuum_step_hafnia_less_silica_eV": -0.862, "slab_gap_eV": 2.789, "highest_filled_state_shares": {"O": 0.95, "Si": 0.0, "Hf": 0.05, "Nb": 0.0, "Sn": 0.0}, "lowest_empty_state_shares": {"O": 0.39, "Si": 0.02, "Hf": 0.01, "Nb": 0.46, "Sn": 0.12}, "threshold_shift_V": -0.798, "largest_force_left_eV_per_angstrom": 2.108, "dopants": {"Nb": {"effective_coordination_number": 4.65, "oxygen_bond_angstrom": 1.915, "share_of_its_oxygens_on_Si": 0.26, "share_of_its_oxygens_on_Hf": 0.47}, "Sn": {"effective_coordination_number": 4.87, "oxygen_bond_angstrom": 2.034, "share_of_its_oxygens_on_Si": 0.25, "share_of_its_oxygens_on_Hf": 0.44}}, "Si_O_Si_bridges": 43, "oxygens_on_one_Si": 10, "O_O_bonds": 0}, "structure_from_the_learned_potentials": {"cell_angstrom": [10.5, 10.5, 30.0], "elements": "O O O O O O Si O O O O Si O Si O O O O O O Si Si O O O Si O O Si Si O O Si O O O Si Si O O O Si O Si O Si O O O O O Si Si Si O O Si Si O Si O Si O Si O O O Si O O O Si O Hf Hf O O Hf O Hf Hf O O Hf O O Hf O O O O O Hf Hf Hf O O O O O O Hf O Hf O O O Hf O Hf O Hf Hf Hf O O Hf O O O O O O Hf O O O O O O O O Hf O O O Hf Hf O O Hf Hf O O O O Nb O O O Sn O O O Nb O O O O Nb O O Nb Sn Sn O O O Sn O", "tags": "01110010100100101010101110010100001011001011010001100111001001001101110112221122112222222111111122212222122211122111112121111222112112212122211111111111111111111111111111", "positions_angstrom": [[5.513, 0.102, 5.765], [9.907, 0.61, 10.174], [0.145, 6.184, 12.672], [6.392, 6.968, 10.255], [1.048, 9.253, 6.529], [4.401, 6.578, 8.654], [4.321, 3.568, 9.857], [0.268, 1.223, 5.724], [5.939, 1.184, 12.734], [9.171, 1.807, 7.71], [7.974, 6.078, 5.596], [4.669, 2.09, 12.387], [6.774, 4.021, 6.574], [9.333, 6.546, 8.338], [8.323, 0.427, 12.2], [2.059, 8.61, 8.843], [10.011, 8.986, 12.144], [5.366, 3.629, 8.656], [9.01, 6.349, 9.939], [2.837, 3.448, 9.216], [5.165, 7.656, 9.544], [8.251, 4.642, 6.375], [4.537, 4.854, 10.841], [6.113, 8.818, 17.181], [8.035, 7.361, 12.099], [6.03, 10.327, 8.78], [4.247, 4.987, 6.612], [6.44, 0.049, 10.34], [10.263, 1.562, 8.863], [2.518, 8.639, 10.409], [8.074, 7.434, 7.783], [4.642, 2.486, 6.357], [9.298, 1.867, 6.09], [9.106, 3.44, 5.653], [0.532, 0.736, 12.64], [2.879, 0.58, 6.264], [6.775, 0.076, 11.942], [1.543, 5.971, 11.855], [4.71, 0.629, 8.239], [7.489, 8.835, 5.669], [1.798, 2.334, 11.21], [4.408, 0.924, 6.649], [1.822, 7.383, 11.129], [2.005, 0.939, 11.97], [7.22, 0.104, 7.726], [5.514, 4.877, 12.159], [5.75, 8.758, 8.542], [9.016, 5.047, 7.764], [2.831, 7.26, 6.708], [0.164, 3.05, 9.327], [2.25, 10.104, 11.051], [1.318, 0.357, 6.645], [1.547, 7.996, 7.435], [1.496, 3.449, 10.116], [7.079, 4.948, 11.603], [1.251, 4.915, 10.69], [7.268, 7.373, 6.35], [4.265, 6.544, 7.032], [6.378, 9.189, 12.714], [5.257, 3.793, 7.043], [1.049, 0.831, 8.182], [7.697, 6.339, 10.934], [5.643, 7.14, 6.389], [7.098, 10.354, 6.114], [4.597, 2.261, 10.774], [4.139, 8.37, 10.589], [0.276, 7.023, 7.718], [9.834, 0.046, 11.74], [5.222, 6.125, 13.16], [2.507, 5.303, 12.956], [8.124, 0.929, 5.452], [7.647, 9.4, 17.345], [1.788, 7.349, 20.524], [0.457, 2.012, 24.117], [0.458, 7.267, 24.115], [5.71, 3.165, 24.539], [9.587, 5.749, 16.624], [2.447, 5.409, 17.604], [9.211, 8.417, 24.54], [9.208, 9.852, 23.011], [0.56, 1.932, 20.637], [9.209, 9.946, 20.973], [2.202, 8.414, 24.541], [7.457, 7.268, 24.12], [7.457, 0.763, 22.531], [3.957, 0.763, 22.529], [2.208, 4.601, 23.018], [5.708, 8.416, 24.548], [9.208, 5.974, 24.489], [5.673, 10.144, 20.922], [5.742, 4.7, 20.921], [2.296, 4.758, 20.91], [8.781, 3.528, 19.07], [3.93, 0.594, 20.223], [7.501, 0.653, 20.32], [9.07, 4.843, 20.903], [7.461, 3.489, 22.724], [3.958, 6.014, 22.533], [0.461, 6.006, 22.536], [5.21, 2.089, 20.163], [0.459, 3.48, 22.726], [3.957, 7.265, 24.12], [5.705, 0.725, 24.485], [2.206, 9.85, 23.01], [4.718, 7.413, 15.466], [0.458, 8.73, 22.717], [2.21, 5.972, 24.49], [5.709, 4.605, 23.014], [10.263, 3.42, 14.536], [4.036, 3.682, 20.384], [3.567, 4.714, 15.917], [5.707, 9.853, 23.016], [9.211, 4.603, 23.018], [7.232, 6.108, 20.42], [0.269, 0.761, 16.509], [10.315, 8.04, 14.996], [0.308, 8.862, 20.208], [3.982, 9.314, 18.996], [2.206, 3.162, 24.547], [3.051, 9.453, 16.511], [3.958, 3.488, 22.729], [8.991, 2.095, 20.596], [0.638, 0.416, 19.381], [3.754, 7.91, 20.452], [7.22, 3.399, 15.253], [9.206, 0.722, 24.484], [3.958, 8.736, 22.731], [0.457, 0.756, 22.532], [2.41, 9.714, 20.945], [7.414, 2.045, 18.662], [7.456, 6.015, 22.536], [1.857, 6.693, 16.094], [8.766, 4.517, 15.267], [9.208, 3.164, 24.544], [5.706, 5.974, 24.488], [5.049, 3.552, 12.998], [7.458, 2.019, 24.113], [7.262, 1.96, 16.637], [7.457, 8.736, 22.729], [2.206, 0.72, 24.482], [3.957, 2.015, 24.114], [0.455, 5.676, 20.359], [2.591, 2.132, 20.718], [3.097, 1.231, 18.206], [9.187, 3.096, 17.006], [7.734, 9.873, 18.861], [4.324, 8.337, 17.217], [3.72, 6.903, 18.364], [7.799, 0.097, 16.271], [3.784, 4.009, 18.426], [3.155, 6.186, 14.594], [9.583, 7.297, 20.219], [3.114, 7.97, 13.525], [0.303, 3.606, 19.554], [9.507, 7.461, 13.311], [8.724, 8.211, 17.134], [1.431, 3.663, 17.165], [3.343, 1.246, 12.86], [0.782, 6.104, 18.401], [0.624, 2.523, 15.948], [5.656, 7.317, 20.379], [2.37, 2.049, 15.418], [10.39, 7.363, 16.783], [5.034, 8.088, 13.478], [3.662, 2.704, 16.812], [8.444, 6.202, 14.269], [7.574, 5.086, 18.792], [5.335, 1.832, 16.538], [1.664, 10.445, 17.65], [0.737, 8.701, 18.128]]}, "structure_after_r2SCAN": {"cell_angstrom": [10.5, 10.5, 30.0], "elements": "O O O O O O Si O O O O Si O Si O O O O O O Si Si O O O Si O O Si Si O O Si O O O Si Si O O O Si O Si O Si O O O O O Si Si Si O O Si Si O Si O Si O Si O O O Si O O O Si O Hf Hf O O Hf O Hf Hf O O Hf O O Hf O O O O O Hf Hf Hf O O O O O O Hf O Hf O O O Hf O Hf O Hf Hf Hf O O Hf O O O O O O Hf O O O O O O O O Hf O O O Hf Hf O O Hf Hf O O O O Nb O O O Sn O O O Nb O O O O Nb O O Nb Sn Sn O O O Sn O", "tags": "01110010100100101010101110010100001011001011010001100111001001001101110112221122112222222111111122212222122211122111112121111222112112212122211111111111111111111111111111", "positions_angstrom": [[5.513, 0.102, 5.765], [9.89, 0.611, 10.109], [0.058, 6.342, 12.735], [6.382, 7.018, 10.369], [1.048, 9.253, 6.529], [4.401, 6.578, 8.654], [4.322, 3.501, 9.863], [0.268, 1.223, 5.724], [5.766, 0.86, 12.688], [9.171, 1.807, 7.71], [7.974, 6.078, 5.596], [4.627, 1.927, 12.362], [6.774, 4.021, 6.574], [9.333, 6.546, 8.338], [8.347, 0.962, 12.053], [2.059, 8.61, 8.843], [9.671, 9.164, 11.937], [5.366, 3.629, 8.656], [9.012, 6.388, 9.943], [2.837, 3.448, 9.216], [5.166, 7.662, 9.552], [8.251, 4.642, 6.375], [4.535, 4.742, 10.91], [6.887, 9.521, 16.863], [7.971, 6.988, 12.276], [6.03, 10.327, 8.78], [4.247, 4.987, 6.612], [6.511, 0.001, 10.328], [10.263, 1.562, 8.863], [2.534, 8.703, 10.4], [8.074, 7.434, 7.783], [4.642, 2.486, 6.357], [9.298, 1.867, 6.09], [9.106, 3.44, 5.653], [0.5, 0.731, 12.599], [2.879, 0.58, 6.264], [6.95, 0.15, 11.899], [1.472, 6.107, 11.917], [4.71, 0.629, 8.239], [7.489, 8.835, 5.669], [1.748, 2.425, 11.255], [4.408, 0.924, 6.649], [1.764, 7.558, 11.256], [1.959, 0.979, 11.919], [7.22, 0.104, 7.726], [5.649, 4.647, 12.12], [5.75, 8.758, 8.542], [9.016, 5.047, 7.764], [2.831, 7.26, 6.708], [0.183, 3.066, 9.323], [2.236, 10.201, 10.95], [1.318, 0.357, 6.645], [1.547, 7.996, 7.435], [1.492, 3.526, 10.131], [7.11, 4.757, 11.356], [1.26, 4.993, 10.761], [7.268, 7.373, 6.35], [4.265, 6.544, 7.032], [7.279, 9.301, 12.824], [5.257, 3.793, 7.043], [1.049, 0.831, 8.182], [7.698, 6.232, 10.914], [5.643, 7.14, 6.389], [7.098, 10.354, 6.114], [4.561, 2.152, 10.744], [4.122, 8.425, 10.494], [0.276, 7.023, 7.718], [9.745, 0.248, 11.687], [5.557, 5.818, 13.263], [2.558, 5.615, 12.987], [8.124, 0.929, 5.452], [8.41, 10.108, 17.038], [2.529, 8.112, 20.266], [1.249, 2.8, 23.838], [1.25, 8.055, 23.836], [6.502, 3.953, 24.259], [10.283, 6.393, 16.481], [3.208, 6.069, 17.401], [10.004, 9.205, 24.26], [10.001, 10.64, 22.732], [1.347, 2.642, 20.338], [10.004, 10.704, 20.682], [2.995, 9.203, 24.262], [8.249, 8.056, 23.841], [8.249, 1.551, 22.251], [4.749, 1.551, 22.249], [3.0, 5.389, 22.739], [6.5, 9.204, 24.268], [10.0, 6.762, 24.209], [6.472, 10.897, 20.643], [6.526, 5.464, 20.652], [3.103, 5.534, 20.603], [9.533, 4.285, 18.844], [4.715, 1.31, 19.922], [8.276, 1.396, 20.045], [9.842, 5.596, 20.631], [8.253, 4.277, 22.444], [4.75, 6.802, 22.254], [1.253, 6.794, 22.256], [5.983, 2.817, 19.898], [1.251, 4.268, 22.447], [4.749, 8.053, 23.84], [6.497, 1.513, 24.206], [2.999, 10.638, 22.731], [5.537, 7.73, 15.448], [1.25, 9.518, 22.438], [3.003, 6.761, 24.21], [6.501, 5.394, 22.735], [10.882, 4.067, 14.338], [4.846, 4.409, 20.143], [4.251, 5.289, 15.724], [6.499, 10.641, 22.737], [10.004, 5.391, 22.738], [8.031, 6.9, 20.138], [1.059, 1.446, 16.245], [10.873, 8.373, 14.584], [1.076, 9.592, 19.911], [4.802, 9.997, 18.718], [2.998, 3.95, 24.267], [3.814, 10.021, 16.229], [4.75, 4.276, 22.45], [9.782, 2.832, 20.336], [1.423, 1.12, 19.067], [4.535, 8.618, 20.188], [7.893, 4.05, 15.013], [9.999, 1.51, 24.204], [4.751, 9.524, 22.451], [1.249, 1.544, 22.253], [3.211, 10.47, 20.66], [8.166, 2.796, 18.442], [8.249, 6.803, 22.256], [2.516, 7.253, 15.806], [9.405, 5.186, 15.117], [10.0, 3.952, 24.264], [6.498, 6.762, 24.209], [5.203, 3.335, 12.962], [8.25, 2.807, 23.834], [8.001, 2.632, 16.421], [8.249, 9.525, 22.45], [2.998, 1.508, 24.203], [4.749, 2.803, 23.835], [1.235, 6.422, 20.106], [3.372, 2.862, 20.416], [3.847, 1.89, 17.9], [9.838, 3.838, 16.75], [8.483, 10.644, 18.538], [5.118, 8.946, 16.96], [4.45, 7.565, 18.17], [8.563, 0.803, 15.956], [4.498, 4.634, 18.179], [3.699, 6.578, 14.296], [10.336, 8.036, 19.922], [4.278, 8.157, 13.19], [1.074, 4.35, 19.299], [9.53, 7.814, 13.293], [9.542, 8.971, 16.835], [2.074, 4.377, 16.906], [3.229, 1.267, 12.88], [1.548, 6.828, 18.137], [1.374, 3.219, 15.677], [6.448, 8.075, 20.099], [3.13, 2.802, 15.15], [11.137, 7.967, 16.502], [6.239, 7.784, 13.496], [4.444, 3.358, 16.552], [8.475, 7.114, 14.671], [8.325, 5.832, 18.534], [6.085, 2.429, 16.328], [2.446, 11.077, 17.346], [1.499, 9.363, 17.82]]}, "run_times": ["melt and quench of 2 cells with the learned potential PET-MAD, 64 runs (170 atoms): 2,131 to 8,545 s each on 4 vCPUs (AMD EPYC, Intel Xeon).", "r²SCAN relaxation, 128 runs (170 atoms): 104 to 881 s each on 16 vCPUs (AMD EPYC, Intel Xeon).", "HSE06 single point, 3 runs (170 atoms): 659 to 1,040 s each on 16 vCPUs (AMD EPYC, Intel Xeon)."]}